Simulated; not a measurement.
{"formula": "KLi2TlF6", "space_group": "R3", "property": "relaxed structure and formation energy", "method": {"name": "r²SCAN", "program": "our DFT code", "known_error": "On oxides and halides in our tests, it missed measured formation enthalpies by 0.07 eV per atom and volumes by 1% on average. Its competing phases and elements may have used any of our builds. Put on one zero, their energies agreed within 0.13 meV per atom in nine of ten, but about one magnetic run in fifty ended in another state."}, "notes": ["A learned potential took the relaxation's first steps, and DFT finished it. No distortion of lower symmetry was looked for, except any that an order of spins or orbitals brings, so the crystal may be unstable against one.", "The values with spin–orbit coupling rest on a further run, with no atom moved. All the others leave it out. In our tests on six compounds, our DFT code and VASP differed by 0.01 eV per atom on average in the coupling's effect on the formation energy.", "The hull is built from a list of measured and predicted phases of these elements, in the same method. Most of those were relaxed by a learned potential and then loosely by DFT, which in a few left the potential's cell as it was.", "Without spin–orbit coupling, which lowers free atoms of Tl, Pb, Bi and Po, the cohesive energy is too high.", "A label such as Li1 counts that element's sites, in the structure's order.", "The formation energy is relative to bcc K, bcc Li, hcp Tl and F₂ molecules.", "Our list of phases has no other structure of this formula, so none was compared.", "The gap of a halide in r²SCAN is typically 25 to 35% too narrow, by our tests."], "values": {"formation_energy_eV_per_atom": -2.664, "energy_above_hull_meV_per_atom": 54, "cohesive_energy_eV_per_atom": 3.8, "band_gap_eV": 3.59, "gap_is_direct": false, "least_direct_gap_eV": 3.62, "density_g_per_cm3": 4.87, "volume_Å3_per_atom": 12.67, "magnetic_order": "none", "formation_energy_with_spin_orbit_eV_per_atom": -2.652, "band_gap_with_spin_orbit_eV": 3.58, "least_direct_gap_with_spin_orbit_eV": 3.6, "dimensions_of_bonding": 3, "is_polar": true, "nearest_neighbours_Å": {"Li–F": 1.89, "Tl–F": 2.16, "K–F": 2.54}, "neighbours": {"K": "12 F at 2.54 to 3.23 Å", "Li1": "6 F (3 at 1.89 and 3 at 2.29 Å) [LiF₆ octahedron, uneven bonds, angles 79 to 100°]", "Li2": "6 F (3 at 2.00 and 3 at 2.13 Å) [LiF₆ octahedron, angles 79 to 102°]", "Tl": "6 F (3 at 2.16 and 3 at 2.22 Å)", "F1": "2 Li at 2.00 and 2.29 Å, 1 Tl at 2.16 Å and 2 K at 2.73 and 3.23 Å", "F2": "2 Li at 1.89 and 2.13 Å, 1 Tl at 2.22 Å and 2 K at 2.54 and 3.05 Å"}, "shortest_distances_of_other_pairs_Å": {"Li–Tl": 3.03, "K–Li": 3.34, "K–Tl": 3.77, "Li–Li": 3.96}, "lowest_mixture_of_other_formulas": [{"formula": "K2TlF5", "space_group": "Pnma", "share_of_atoms": 0.4, "formation_energy_eV_per_atom": -2.596, "structure_is_from": "Alexandria"}, {"formula": "LiF", "space_group": "Fm-3m", "share_of_atoms": 0.3, "formation_energy_eV_per_atom": -3.171, "structure_is_from": "the Materials Project"}, {"formula": "LiTlF4", "space_group": "I4_1/a", "share_of_atoms": 0.3, "formation_energy_eV_per_atom": -2.429, "structure_is_from": "OQMD"}], "energy_above_that_mixture_meV_per_atom": 54}, "structure": {"cell": {"a": 5.519, "c": 14.406}, "sites": [["K", "3a", 0, 0, 0], ["Li", "3a", 0, 0, 0.2409], ["Li", "3a", 0, 0, 0.7369], ["Tl", "3a", 0, 0, 0.5269], ["F", "9b", 0.0106, 0.3735, 0.4759], ["F", "9b", 0.1253, 0.7803, 0.3029]], "relaxed_in": "r²SCAN", "before_relaxation": {"source": "a calculated one from the Alexandria database", "space_group": "R3", "cell": {"a": 5.643, "c": 15}, "sites": [["K", "3a", 0, 0, 0], ["Li", "3a", 0, 0, 0.2354], ["Li", "3a", 0, 0, 0.7321], ["Tl", "3a", 0, 0, 0.5234], ["F", "9b", 0.0126, 0.3647, 0.4675], ["F", "9b", 0.1185, 0.7731, 0.2942]]}}, "notes_on_the_results": {"notes": ["Through its 6 F, Li1 shares edges with 3 Tl, and corners with 6 Li (Li–F–Li 140 to 159°). Through its 6 F, Li2 shares a face with 1 Tl, and corners with 6 Li (Li–F–Li 140 to 159°) and 3 Tl. Through its 6 F, Tl shares a face with 1 Li, edges with 3 Li, and corners with 3 Li. That count leaves out K.", "No moments survive from a start with parallel spins.", "The band gap is indirect, from a point near k = (0, 0, 0.43) to Γ. At their nearest, the two edges' k-points lie 0.19 Å⁻¹ apart. The least direct gap lies at Γ. Here k is in the reciprocal axes of the conventional cell."]}, "run_times": {"relaxation_and_ground_state": ["The learned potential PET-MAD, first guess at the structure, which DFT may not use (10 atoms): 12 s on 4 vCPUs (Intel Xeon).", "Our DFT code, r²SCAN single point, 3 runs (10 atoms): from 7 s (4×4×4 k-mesh) to 22 s (98 k-points, spin-polarised) on 4 vCPUs (Intel Xeon), summing to 46 s.", "Our DFT code, r²SCAN relaxation (10 atoms, 98 k-points, 6 steps): 13 s on 4 vCPUs (Intel Xeon).", "Our DFT code, r²SCAN single point with band energies, 3 runs (10 atoms, 4×4×4 k-mesh): from 10 s (bands at 22 k-points) to 26 s (bands at 89 k-points) on 4 vCPUs (Intel Xeon), summing to 48 s.", "Our DFT code, r²SCAN+SOC single point with band energies (10 atoms, 4×4×4 k-mesh, bands at 10 k-points): 23 s on 4 vCPUs (Intel Xeon).", "Together these used 9.5 vCPU-minutes."]}}